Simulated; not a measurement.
{"formula": "Sc5TiIn6", "space_group": "Immm", "property": "magnetic ground state among collinear orders", "method": {"name": "r²SCAN", "program": "dft", "known_error": "On metals with no moment on V to Ni or in an f shell in our tests, it told rightly whether a magnet has a net moment or is an antiferromagnet in 4 of 7, gave moments to 7 of 18 that have no magnetic order, and made weak magnets' moments several times too large. Its competing phases and elements may have used any of our builds. Put on one zero, their energies agreed within 0.13 meV per atom in nine of ten, but about one magnetic run in fifty ended in another state."}, "notes": ["The moments are spins alone, and a site's is that within a sphere whose radius is about 0.4 of its atom's shortest bond.", "A label such as Sc1 counts that element's sites, in the structure's order.", "r²SCAN can give a metal moments that are too large, or that the real one lacks, and can choose the wrong order."], "caution": "Some of these results are doubtful; see the notes after them.", "structure": {"cell": {"a": 4.459, "b": 8.77, "c": 13.361}, "sites": [["Sc", "2a", 0, 0, 0], ["Sc", "4i", 0, 0, 0.3396], ["Sc", "4j", 0.5, 0, 0.1679], ["Ti", "2d", 0.5, 0, 0.5], ["In", "4h", 0, 0.2503, 0.5], ["In", "8l", 0, 0.2503, 0.1657]], "relaxed_in": "r²SCAN", "starting_structure": "a calculated one from the Alexandria database"}, "values": {"magnetic_order": "antiferromagnetic", "kind_of_order_is_decided_in_this_method": true, "net_moment_μB_per_formula_unit": 0.0, "site_moments_μB": {"Sc1": [0.43, -0.43], "Sc2": [0.36, -0.36], "Sc3": [0.36, -0.36], "Ti": [1.41, -1.41]}, "list_of_orders": [{"order": "the ground state's order (spins opposed in none of the Ti–Ti pairs at 4.46 Å and all at 8.29 Å)", "energy_meV_per_magnetic_atom": -16.9}, {"order": "parallel spins", "energy_meV_per_magnetic_atom": 0}, {"order": "spins opposed in none of the Ti–Ti pairs at 4.46 Å and half at 8.29 Å", "energy_meV_per_magnetic_atom": 36}, {"order": "spins opposed in all of the Ti–Ti pairs at 4.46 Å and half at 8.29 Å", "energy_meV_per_magnetic_atom": 77}]}, "ground_state": {"method": "r²SCAN", "program": "dft", "energy_above_hull_meV_per_atom": 0}, "notes_on_the_results": {"notes": ["By their coarse meshes of k-points, the list's energies can be several meV off.", "Spins are parallel out to 4.46 Å, and opposed in all of the Ti–Ti pairs at 8.30 Å and in none at 8.77 Å. The spins form alternating (001) layers, 6.7 Å apart.", "This is the lowest state found from six collinear starts. The list's distances and energies, per Ti, are from rougher runs with fewer k-points, on the structure relaxed from parallel spins. With the two compared states relaxed and with the full k-points, this state lies 24 meV per Ti below parallel spins. The list leaves out further states, from +102 up."]}}